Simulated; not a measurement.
{"formula": "YNi5Sn2", "space_group": "Immm", "property": "plasma frequency and Fermi velocity", "method": {"name": "r²SCAN", "program": "The DFT code and BoltzTraP2 26.3.1", "known_error": "In our tests on 28 metals, its plasma frequencies missed the measured ones by 13% in the median and were mostly too high, most of all in the magnets Fe and FeSn, at 1.7 and 2.6 times the measured."}, "notes": ["BoltzTraP2 interpolated the bands from 645 irreducible k-points. The sums over the Fermi surface are at 300 K, without spin–orbit coupling. The plasma frequency is Drude's, unscreened. All electrons are taken to have one mean free path λ, which isn't calculated. Correlations that make electrons heavier are left out."], "caution": "The crystal's structure or ground state is in some doubt; see the notes after the results.", "structure": {"cell": {"a": 3.731, "b": 6.427, "c": 10.558}, "sites": [["Y", "2a", 0, 0, 0], ["Ni", "2d", 0.5, 0, 0.5], ["Ni", "8l", 0, 0.1877, 0.3866], ["Sn", "4j", 0.5, 0, 0.2576]], "relaxed_in": "r²SCAN", "starting_structure": "a calculated one from the Alexandria database"}, "values": {"plasma_frequency_eV": 3.63, "rms_fermi_velocity_1e5_m_per_s": 3.08, "resistivity_times_mean_free_path_1e-16_ohm_m2": 13.0, "lowest_plasma_frequency_eV": 3.53, "highest_plasma_frequency_eV": 3.72, "resistivity_times_mean_free_path_along_best_axis_1e-16_ohm_m2": 11.8, "resistivity_times_mean_free_path_along_worst_axis_1e-16_ohm_m2": 14.4}, "ground_state": {"method": "r²SCAN", "program": "dft", "energy_above_hull_meV_per_atom": 132, "magnetic_order": "none"}, "notes_on_the_results": {"notes": ["The plasma frequency is 3.72 eV along b, 3.62 along a and 3.53 along c, with a root mean square of 3.63. On their own k-mesh, these sums have 0.84 states per eV and atom at the Fermi level.", "The resistivity times λ is 11.8 × 10⁻¹⁶ Ω m² along a, 13.2 along b and 14.4 along c, with a harmonic mean of 13.0.", "The remaining notes are on the crystal's structure and ground state.", "Started from a learned potential's guess instead, DFT relaxes the crystal into another form, with space group Immm and 15.64 Å³ per atom, which is 16 meV per atom lower, and which the energy above the hull doesn't count."]}, "run_times": {"this_property": ["r²SCAN single point with band energies (8 atoms, 432 k-points, bands at 98 k-points): 35 s on 4 vCPUs (Intel Xeon).", "r²SCAN single point with band energies, 4 runs (8 atoms, 432 k-points): from 12 s (bands at 320 k-points) to 18 s (bands at 645 k-points) on 16 vCPUs (Intel Xeon), summing to 61 s.", "BoltzTraP2, band interpolation and Boltzmann transport, 3 runs (8 atoms): from 5 s (8 bands, 98 irreducible k-points) to 8 s (9 bands, 645 irreducible k-points) on 4 vCPUs (Intel Xeon), summing to 19 s.", "Together these used 20 vCPU-minutes."]}}